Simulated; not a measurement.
{"formula": "C16H12ClN3S", "space_group": "P-1", "property": "relaxed structure and formation energy", "method": {"name": "r²SCAN+rVV10", "program": "dft", "known_error": "On molecular and organic crystals with hydrogen in our tests, none with a Hubbard U, it put 14 formation energies 0.1 eV per atom below their measured enthalpies, and made volumes 5% too small, on average. Its competing phases and elements may have used any of our builds. Put on one zero, their energies agreed within 0.13 meV per atom in nine of ten, but about one magnetic run in fifty ended in another state."}, "notes": ["The hull is built from a list of measured and predicted phases of these elements, in the same method. Most of those were relaxed by a learned potential and then loosely by DFT, which in a few left the potential's cell as it was.", "The formation energy leaves out zero-point energy, which matters with so much hydrogen.", "The cohesive energy is relative to free atoms, and not to free molecules.", "An organic compound can lie far above the hull and still keep, since its bonds change only over high barriers.", "The groups are judged by their atoms' distances, and leave out bonds to metals.", "A label such as C1 counts that element's sites, in the structure's order.", "The formation energy is relative to graphite, H₂ molecules, N₂ molecules, orthorhombic S₈ and Cl₂ molecules.", "Our list of phases has no other structure of this formula, so none was compared.", "In a crystal of molecules, the gap in r²SCAN+rVV10 was typically 35 to 45% narrower than by G₀W₀ in our tests."], "values": {"formation_energy_eV_per_atom": 0.031, "energy_above_hull_meV_per_atom": 285, "cohesive_energy_eV_per_atom": 5.13, "band_gap_eV": 2.23, "gap_is_direct": true, "least_direct_gap_eV": 2.23, "density_g_per_cm3": 1.51, "volume_Å3_per_atom": 10.44, "magnetic_order": "none", "covalent_groups_of_non_metals_per_formula_unit": {"C16H12ClN3S": 1}, "dimensions_of_bonding": 0, "is_polar": false, "nearest_neighbours_Å": {"C–H": 1.08, "C–N": 1.29, "C–C": 1.38, "C–S": 1.73, "C–Cl": 1.74}, "neighbours": {"C1": "1 N at 1.32 Å, 1 C at 1.45 Å (N–C–C 124°) and 1 S at 1.73 Å", "C2, C5 and C15": "3 C at 1.40 to 1.50 Å", "C3": "2 N at 1.32 and 1.36 Å (122° apart) and 1 S at 1.76 Å", "C4, C7, C8, C9, C10, C11, C13 and C14": "1 H at 1.08 to 1.09 Å and 2 C at 1.38 to 1.40 Å (C–C–C 119 to 121°)", "C6": "3 H (2 at 1.09 and 1 at 1.10 Å) and 1 C at 1.50 Å", "C12": "1 H at 1.10 Å, 1 N at 1.29 Å and 1 C at 1.44 Å (N–C–C 123°)", "C16": "2 C at 1.39 Å (122° apart) and 1 Cl at 1.74 Å", "H1, H2, H3, H4, H5, H6, H7, H8, H9, H10, H11 and H12": "1 C at 1.08 to 1.10 Å", "N1": "2 C at 1.29 and 1.36 Å (119° apart)", "N2 and N3": "1 C at 1.32 Å and 1 N at 1.35 Å (C–N–N 113°)", "S": "2 C at 1.73 and 1.76 Å (87° apart)", "Cl": "1 C at 1.74 Å"}, "lowest_mixture_of_other_formulas": [{"formula": "C", "share_of_atoms": 0.485}, {"formula": "(NH4)2S", "space_group": "Fm-3m", "share_of_atoms": 0.333, "formation_energy_eV_per_atom": -0.377, "structure_is_from": "OQMD"}, {"formula": "NH4Cl", "space_group": "P-43m", "share_of_atoms": 0.182, "formation_energy_eV_per_atom": -0.706, "structure_is_from": "the Materials Project"}], "energy_above_that_mixture_meV_per_atom": 285}, "structure": {"cell": {"a": 5.729, "b": 8.558, "c": 14.636, "alpha": 100.68, "beta": 91.04, "gamma": 101.85}, "sites": [["C", "2i", 0.041, 0.0325, 0.2056], ["C", "2i", 0.0708, 0.9548, 0.2841], ["C", "2i", 0.0774, 0.1728, 0.0779], ["C", "2i", 0.0967, 0.2085, 0.6052], ["C", "2i", 0.1285, 0.8108, 0.4389], ["C", "2i", 0.1596, 0.7401, 0.5234], ["C", "2i", 0.1263, 0.138, 0.6815], ["C", "2i", 0.2974, 0.9723, 0.3269], ["C", "2i", 0.2917, 0.4579, 0.8723], ["C", "2i", 0.3243, 0.9005, 0.4026], ["C", "2i", 0.291, 0.5948, 0.213], ["C", "2i", 0.3448, 0.2651, 0.9759], ["C", "2i", 0.3648, 0.5317, 0.7981], ["C", "2i", 0.3644, 0.6667, 0.138], ["C", "2i", 0.4226, 0.3539, 0.9032], ["C", "2i", 0.4303, 0.4992, 0.2451], ["H", "2i", 0.1453, 0.8276, 0.5869], ["H", "2i", 0.0219, 0.6314, 0.5238], ["H", "2i", 0.1338, 0.4812, 0.9073], ["H", "2i", 0.1305, 0.6143, 0.247], ["H", "2i", 0.251, 0.2818, 0.58], ["H", "2i", 0.266, 0.6131, 0.7741], ["H", "2i", 0.301, 0.1559, 0.7161], ["H", "2i", 0.2571, 0.7408, 0.1112], ["H", "2i", 0.3342, 0.709, 0.5281], ["H", "2i", 0.4529, 0.042, 0.3004], ["H", "2i", 0.4746, 0.202, 0.0011], ["H", "2i", 0.5014, 0.9137, 0.4342], ["N", "2i", 0.1354, 0.2567, 0.0081], ["N", "2i", 0.1383, 0.8494, 0.8905], ["N", "2i", 0.1587, 0.9285, 0.8185], ["S", "2i", 0.2749, 0.0892, 0.1376], ["Cl", "2i", 0.3438, 0.4144, 0.3414]], "relaxed_in": "r²SCAN+rVV10", "before_relaxation": {"source": "a measured one from the Crystallography Open Database", "space_group": "P-1", "cell": {"a": 5.794, "b": 8.751, "c": 14.965, "alpha": 98.64, "beta": 90.66, "gamma": 99.45}, "sites": [["C", "2i", 0.0313, 0.039, 0.2018], ["C", "2i", 0.0587, 0.9616, 0.2811], ["C", "2i", 0.071, 0.1754, 0.0754], ["C", "2i", 0.1064, 0.202, 0.613], ["C", "2i", 0.1075, 0.8157, 0.4341], ["C", "2i", 0.1321, 0.74, 0.5164], ["C", "2i", 0.1334, 0.1324, 0.6885], ["C", "2i", 0.2738, 0.9784, 0.3266], ["C", "2i", 0.2839, 0.4562, 0.8725], ["C", "2i", 0.2959, 0.9072, 0.401], ["C", "2i", 0.3081, 0.6018, 0.2109], ["C", "2i", 0.3366, 0.2666, 0.9769], ["C", "2i", 0.353, 0.5277, 0.7999], ["C", "2i", 0.3773, 0.6715, 0.1373], ["C", "2i", 0.4148, 0.3526, 0.9041], ["C", "2i", 0.4443, 0.5053, 0.2428], ["H", "2i", 0.0327, 0.7788, 0.5622], ["H", "2i", 0.0875, 0.6285, 0.5008], ["H", "2i", 0.1484, 0.4764, 0.9014], ["H", "2i", 0.1706, 0.6195, 0.2391], ["H", "2i", 0.2361, 0.2632, 0.5927], ["H", "2i", 0.2666, 0.5969, 0.7793], ["H", "2i", 0.2784, 0.148, 0.7188], ["H", "2i", 0.2847, 0.7354, 0.1148], ["H", "2i", 0.2919, 0.7643, 0.5388], ["H", "2i", 0.4043, 0.0387, 0.3063], ["H", "2i", 0.4418, 0.2157, 0.0036], ["H", "2i", 0.442, 0.9206, 0.4302], ["N", "2i", 0.1306, 0.2581, 0.0057], ["N", "2i", 0.145, 0.8517, 0.899], ["N", "2i", 0.1673, 0.9295, 0.8257], ["S", "2i", 0.2672, 0.1016, 0.1403], ["Cl", "2i", 0.3632, 0.4213, 0.3379]]}}, "measured": ["Measured at an unlisted temperature: a = 5.794 Å, b = 8.751 Å, c = 14.965 Å, α = 98.64°, β = 90.66° and γ = 99.45° (Yu et al., Acta Crystallographica E, 2011; COD 2229685). The relaxed volume is 6.8% smaller. In the measured cell, the relaxed fractional coordinates put every atom but H within 0.19 Å of its measured place, and every H within 0.78 Å. A measured place of H is often rough, above all where it was found with X-rays, which hardly see H and put it too near the atom that it is bonded to."], "notes_on_the_results": {"notes": ["DFT reaches this structure both by itself and after a learned potential has taken the relaxation's first steps. No distortion of lower symmetry was looked for, except any that an order of spins or orbitals brings, so the crystal may be unstable against one.", "Its volume ends 7% smaller than in the measured structure from which it began. The calculation leaves out thermal and zero-point expansion.", "The strongest bonds, judged by their lengths, form separate C₁₆H₁₂N₃SCl groups, and the shortest contact between those is H–H at 2.19 Å. Between atoms other than H it is C–C at 3.28 Å.", "No moments survive from a start with parallel spins.", "The band gap is direct, at the zone-boundary point k = (0, 0.5, 0). Here k is in the reciprocal axes of the conventional cell."]}, "run_times": {"relaxation_and_ground_state": ["The learned potential PET-MAD, first guess at the structure, which DFT may not use (66 atoms): 85 s on 4 vCPUs (AMD EPYC).", "r²SCAN+rVV10 single point, 2 runs (66 atoms, 18 k-points, spin-polarised): 13 to 35 s each on 16 vCPUs.", "r²SCAN+rVV10 relaxation, 4 runs (66 atoms): from 7 s (18 k-points, 2 steps) to 70 s (18 k-points, 15 steps) on 16 vCPUs, summing to 3.2 min.", "r²SCAN+rVV10 single point with band energies, 2 runs (66 atoms, 18 k-points): 22 s (bands at 24 k-points) and 24 s (bands at 66 k-points) on 16 vCPUs.", "Together these used 81 vCPU-minutes."]}}